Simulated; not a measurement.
{"material": "amorphous W₆₀B₄₀", "nominal_atomic_percent": {"B": 40.0, "W": 60.0}, "how_its_cells_were_made": "The learned potential PET-MAD-S 1.6 cooled 6 melts of about 100 atoms (starting temperature 4500 K) at 120 K/ps, with its pressure corrected to DFT's, to 45% of their starting temperature, and then to 300 K in a few ps. VASP, in r²SCAN at one k-point, without spin, then relaxed each glass's atoms and volume at 0 K. So fast a quench leaves more disorder than a real glass has, and the composition may really crystallise or unmix.", "cell": "Number 4 of 6. One cell's values scatter about the glass's.", "atoms_in_the_cell": {"B": 40, "W": 60}, "structure": {"method": "A learned potential's quench, relaxed in r²SCAN by VASP.", "cubic_cell_side_angstrom": 10.667, "positions_angstrom": {"B": [[5.71, 3.78, 5.61], [7.13, 3.22, 1.33], [4.5, 9.31, 6.58], [8.78, 2.27, 1.24], [7.63, 5.2, 9.2], [2.82, 3.78, 5.9], [0.29, 9.31, 5.07], [1.24, 2.72, 3.59], [8.96, 5.18, 3.63], [4.89, 10.55, 0.75], [10.15, 8.97, 3.42], [0.2, 4.92, 1.41], [6.71, 8.61, 4.23], [10.59, 8.52, 1.74], [0.39, 5.97, 6.61], [1.74, 2.39, 5.58], [3.1, 5.56, 8.6], [1.24, 8.95, 6.77], [4.52, 0.35, 7.1], [10.01, 10.55, 6.25], [0.04, 3.31, 9.15], [9.17, 5.42, 1.9], [4.16, 0.02, 4.14], [10.29, 6.51, 5.22], [0.94, 1.62, 9.31], [4.72, 6.66, 0.92], [7.24, 1.46, 8.99], [6.35, 2.32, 4.87], [4.12, 3.05, 3.24], [0.01, 2.83, 5.04], [0.41, 0.36, 10.52], [8.0, 10.37, 2.3], [3.97, 9.59, 10.26], [5.82, 6.58, 5.13], [3.48, 5.41, 0.45], [3.18, 7.28, 3.23], [2.26, 5.92, 3.43], [5.19, 1.45, 3.57], [10.1, 8.05, 9.03], [7.19, 9.82, 9.52]], "W": [[5.42, 5.86, 9.49], [9.73, 5.72, 8.46], [7.14, 0.74, 0.52], [4.39, 4.14, 7.41], [4.1, 2.1, 5.37], [0.05, 1.94, 7.2], [9.17, 4.13, 0.07], [1.33, 9.0, 10.64], [10.0, 6.84, 0.29], [4.89, 2.03, 1.34], [2.92, 9.6, 8.23], [5.13, 4.57, 1.71], [9.32, 1.49, 9.79], [10.0, 0.29, 1.89], [6.16, 2.1, 7.16], [2.46, 10.5, 5.63], [5.1, 0.78, 9.33], [6.38, 3.35, 9.86], [0.71, 2.59, 0.69], [1.48, 4.3, 7.57], [7.81, 7.53, 8.87], [8.58, 1.92, 5.46], [1.36, 5.03, 10.14], [7.48, 1.69, 3.06], [1.75, 7.45, 5.3], [3.53, 3.44, 9.86], [4.27, 6.94, 6.96], [5.43, 8.85, 8.52], [1.89, 6.78, 1.41], [0.31, 0.81, 4.33], [2.74, 1.65, 7.87], [7.24, 5.94, 0.79], [8.32, 8.24, 2.29], [8.15, 6.88, 4.64], [2.73, 1.18, 2.89], [6.13, 8.52, 0.36], [9.15, 9.45, 10.5], [8.57, 9.89, 4.58], [2.65, 0.78, 0.0], [9.75, 8.09, 6.74], [5.92, 10.05, 2.75], [2.39, 4.1, 2.14], [1.4, 7.24, 8.24], [1.2, 4.7, 4.81], [9.83, 3.36, 2.95], [9.36, 4.49, 5.85], [3.78, 8.84, 1.72], [5.78, 7.02, 2.84], [1.62, 9.19, 3.14], [4.34, 8.44, 4.63], [6.98, 4.4, 4.01], [4.13, 5.08, 4.51], [6.88, 8.18, 6.45], [8.16, 10.58, 7.63], [6.08, 10.63, 5.47], [0.29, 10.18, 8.37], [6.88, 5.34, 6.9], [3.42, 7.45, 9.94], [10.65, 6.52, 3.08], [8.45, 3.27, 8.06]]}}, "density": {"method": "The volume that VASP's r²SCAN gave after the learned potential's quench.", "known_error": "Against 31 measured amorphous metals it was 3% high on average, and its root-mean-square error in a change was 9%.", "g_per_cm3": 15.7}, "resistivity": {"method": "Calculated by the Kubo–Greenwood formula, in r²SCAN without spin, by our plane-wave PAW DFT code, at 500 eV on a shifted 3×3×3 mesh. The formula's delta function is broadened to a half-width of 0.1 eV at 1/e of its height. The conductivity is averaged over the axes. The structure is VASP's relaxed one, with no thermal motion, so the temperature enters only by the Fermi function. Spin–orbit coupling, localisation beyond the cell, and a real sample's impurities, voids and surfaces are left out.", "known_error": "It narrowly missed our bar on 93 measured amorphous metals with under 40% of Mn, Fe and Co. It was about 10% low on average, and the root-mean-square error of the logarithm was 26% (32% among films), against 53% for one constant. By a split made afterwards, the 71 that are based on transition metals give 21% against 28%, with 83% of clearly different pairs in the right order, where our bar is 85%. All ten that measure over 300 µΩ cm came out at 0.4 to 0.7 of that. Only one of the 93 held nitrogen, and none was a boride or phosphide of an early transition metal.", "at_300_k_microohm_cm": 166.0, "at_other_broadenings_microohm_cm": {"0.05 eV": 191.0, "0.2 eV": 155.0, "0.4 eV": 152.0}, "notes_on_the_results": {"cautions": ["Among the checked alloys that were calculated at 100 to 200 µΩ cm, one constant did as well as this method (22%), so a small difference from another such alloy may not be real."]}}, "density_of_states": {"method": "Our sums over the same levels, in r²SCAN without spin, by our plane-wave PAW DFT code, each broadened by exp(−x²/s²) with s = 0.15 eV, and counting both spins.", "known_error": "It wasn't checked against measurements. A measured Sommerfeld coefficient is larger than the bare one, by the electrons' coupling to vibrations and spins.", "at_the_fermi_level_per_ev_and_atom": 0.4}, "run_times": ["r²SCAN ground state and Kubo–Greenwood sums in our DFT code (100 atoms): 106 s on 16 vCPUs (AMD EPYC)."]}